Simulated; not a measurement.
{"formula": "YbIn3", "space_group": "Pm-3m", "property": "relaxed structure and ground state", "method": {"name": "revPBE", "program": "dft", "in_general": "The crystal is relaxed with density functional theory in a plane-wave PAW code, using revPBE, a GGA functional, with spin. DFT starts from a learned potential's guess (PET-MAD or PET-OMat) where that lies near the starting structure, and from the starting structure too where the guess goes far. A few collinear magnetic orders are tried wherever a moment survives, and the relaxation keeps the starting symmetry unless such an order lowers it. All this is at 0 K, for perfectly ordered crystals, without zero-point energy, spin–orbit coupling, a Hubbard U or long-range dispersion forces."}, "notes": ["Yb's 4f electrons are in the valence. Functionals often place such levels poorly, and we haven't tested revPBE on them."], "structure": {"cell": {"a": 4.723}, "sites": [["Yb", "1a", 0, 0, 0], ["In", "3c", 0, 0.5, 0.5]], "relaxed_in": "revPBE", "starting_structure": "a measured one from the Crystallography Open Database", "before_relaxation": {"space_group": "Pm-3m", "cell": {"a": 4.611}, "sites": [["Yb", "1a", 0, 0, 0], ["In", "3c", 0, 0.5, 0.5]]}}, "values": {"volume_Å3_per_atom": 26.34, "density_g_per_cm3": 8.16, "formation_energy_eV_per_atom": -0.334, "band_gap_eV": 0.0, "magnetic_order": "none"}, "measured": ["Measured at an unlisted temperature: a = 4.611 Å (Buschow et al., Journal of Chemical Physics 50, 137, 1969; COD 1537967). The relaxed volume is 7.5% larger."], "notes_on_the_results": {"notes": ["Relaxed YbIn₃: space group Pm-3m, 4 atoms in the primitive cell, 26.34 Å³ per atom, 8.16 g/cm³", "Neighbours: Yb has 12 In at 3.34 Å [cuboctahedron]. In has 4 Yb at 3.34 Å and 8 In at 3.34 Å [cuboctahedron].", "Formation energy: −0.334 eV per atom, from fcc Yb (space group Fm-3m) and tetragonal In (space group I4/mmm).", "Magnetism: no moments. No lower state came from starting with parallel or opposed spins.", "Band gap (revPBE): none, so it is a metal. The density of states at the Fermi level, averaged over about 0.1 eV, is 0.53 per eV per atom."]}, "run_times": {"this_calculation": ["revPBE single point, 8 runs: from 1 s (4 atoms, 500 k-points, light settings) to 22 s (8 atoms, 250 k-points, spin-polarised, light settings) on 4 vCPUs, summing to 59 s.", "revPBE relaxation, 2 runs (4 atoms): 6 s (500 k-points, 4 steps) and 11 s (2,048 k-points, 3 steps) on 4 vCPUs (AMD EPYC).", "revPBE single point with band energies (4 atoms, 500 k-points, bands at 85 k-points): 7 s on 4 vCPUs (Intel Xeon).", "Together these used 5.5 vCPU-minutes."]}}